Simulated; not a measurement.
{"film": "amorphous HfO₂", "gas": "Ne", "method": "Plane-wave PAW DFT in VASP 6.6.1, at Γ, in fixed periodic cells with one neutral molecule or atom of the gas. The learned potential PET-MAD-S 1.6, with D3, proposed the sites and paths, and chose the optimiser's steps. Any structure here was then relaxed on r²SCAN+rVV10's own forces, with a cutoff of 400 eV and VASP's standard PAW datasets for most non-metals. Those settings also gave the vibrations, and leave multiple bonds such as N₂'s about 1% too long. Energies are single points at those structures, with more accurate datasets and a cutoff of 600 eV, in r²SCAN+rVV10, rev-vdW-DF2, PBE0-D3(BJ) and r²SCAN. The last lacks long-range dispersion, and any of them may prefer another site or path than the first's. Spin is assumed to be absent. Energies have no zero-point or thermal term, unless they say so.", "cells": "The film is modelled by 6 periodic cells, with no surface, which were chosen from 12 for a low energy and a wide gap. First the learned potential PET-MAD-S 1.6 quenched them from the melt at a median of about 70 K/ps, with springs to keep hot anions from pairing. r²SCAN, in an earlier build of our DFT code, then aged each by keeping whichever of over 100 local disturbances lowered it, and r²SCAN+rVV10 relaxed it to zero stress. This case tried 5 of them, with their atoms relaxed again in VASP.", "check_against_measurements": "This case has no verdict of its own. r²SCAN+rVV10's medians, with zero-point energy, were compared with measurements by marks that were set beforehand. Plain, melt-quenched amorphous SiO₂ passes, against silica glass. For He, Ne, H₂, O₂, Ar and N₂ the barriers to diffusion are off by 0.11 eV (14%) on average, and the permeabilities, at 200 to 1,000 °C, by a factor of 5. With Kr too, the permeabilities' activation energies are off by 0.16 eV (19%). Ar's barriers are too high, and O₂'s and N₂'s too low. SiO₂ of ordinary density that was built by bond switching is too open: its permeabilities are about 30 times too high, and their activation energies just miss their mark of 25%. A looser set of four barriers to diffusion, whose real films may differ from these cells, is off by 44%, and misses its mark of 35%. He's in amorphous ZrSiO₄ is within 1%, and water's is too low by under 10% in SiO₂ and by about a quarter in porous SiCOH, but H₂'s in hydrogenated carbon is six times too high. Against membranes that probably have pores or defects, with no mark, the activation energies of He and H₂ in SiC:H are six to eight times too high, and in the most methylated SiCOH, He's is about 20% too high and CO₂'s a third of the measured one. So a deposited film may pass a gas far more easily than these cells do.", "known_errors": "These are of the barrier to permeation in r²SCAN+rVV10, with percentages of the values' mean size. A case's cells scatter by 0.42 eV (37%) on average, as a standard deviation, so a median of five is itself rough. In cells of 22 films, nearly all of light elements, eight k-points or single points in a second code (our DFT code) each moved it by under 0.01 eV (under 1%) on average. Relaxing at the final settings moved it by 0.02 eV (1%), mostly through one cell that fell by a fifth. In the learned potential, eight copies of the cell with one molecule lowered it by 0.04 eV (3%) on average, and by up to 0.12 eV, in the 20 that converged. A harder search from another seed gave the same value, to 0.03 eV, in 24 of 28 cells, a lower one in two, a higher one in one, and no path in one. ", "film_alone": {"atoms_in_a_cell": {"Hf": 36, "O": 72}, "density_g_per_cm3": 9.67, "median_gap_at_Γ_eV": {"r²SCAN+rVV10": 4.43, "rev-vdW-DF2": 3.94, "PBE0-D3(BJ)": 6.33, "r²SCAN": 4.45}}, "definitions": "A cell's path is the lowest that was found on which the gas can go on without end, in any one direction, through the periodic film. A window is a narrow place between two voids, and a top is a maximum of the energy along a path. The barrier to permeation is the highest top's energy minus the free gas's, and is negative where the whole path lies below that. The barrier to diffusion is that top's energy minus the cell's lowest site's, for a gas that has come to equilibrium among the sites. The gas has to stay whole, with no new covalent bond, though it may bind to a metal's ion, and H₂O, NH₃, HF and H₂ to any cation. Nothing here includes pinholes, cracks, grain boundaries, pores wider than a cell or transport after a reaction, any of which can carry far more in a real film. The potential searched the windows, dropping any hop in which the gas reacts, and it alone shows that a path joins up. DFT converged those of its tops that could be the highest, and their rivals, and then relaxed to both sides of the highest. A ring is a loop of the film's bonds at that top. The gas is followed in straight lines from the top to the minima on both sides, and may cross the smallest ring well before or after the top, which counts only if that ring is still whole. A larger ring is also named if one was found around the gas at the top. A top's lowest vibration is taken for the one along the path, and is left out. The gas's vibrations are harmonic, with the film held. One whose force constant is negative or under 0.05 eV/Å² is listed as soft, and is raised to that wherever it's used. The film's strain energy is that of its atoms as they stand, with the gas taken away, minus the relaxed film's. Two of the film's atoms count as bonded up to 0.33 Å beyond their covalent radii's sum, but not a metal to a metal, Si or Ge, nor two cations that only share an edge. A bond is listed as broken or made only if their distance also changes by more than 0.5 Å.", "cells_with_a_value": 5, "doubts": ["Some of these results are doubtful; see the notes after them."], "median_barrier_to_permeation_eV": {"r²SCAN+rVV10": 2.88, "rev-vdW-DF2": 3.09, "PBE0-D3(BJ)": 3.06, "r²SCAN": 3.05}, "methods_with_dispersion_agree_on_that": {"on_the_sign": true, "spread_eV": 0.21, "as_a_percent_of_r²SCAN+rVV10's": 7}, "median_barrier_to_diffusion_eV": {"r²SCAN+rVV10": 2.14, "rev-vdW-DF2": 2.2, "PBE0-D3(BJ)": 2.14, "r²SCAN": 2.14}, "r²SCAN+rVV10's_medians_with_the_gas's_zero-point_energy_eV": {"permeation": 2.93, "diffusion": 2.15}, "rough_permeability": {"about": "By transition-state theory at each cell's highest top alone: (kT/h) × (q_top/q_gas) × exp(−E/kT) × L²/(3V) ÷ RT. E is the barrier to permeation with no zero-point energy, L the path's repeat and V the cell's volume. q_top is the partition function of the gas's vibrations there, less the lowest, and q_gas the free ideal gas's in a unit volume, both from the bottoms of their wells. Every method takes r²SCAN+rVV10's vibrations. For a dilute gas, the flux through a film is this times the difference in pressure, divided by the thickness. It leaves out other paths and tops, tunnelling, the film's own motion and any change in the film on heating. It's therefore uncertain by a power of ten at best, and by many where the barrier is high, the film is cold or the cells differ.", "median_log10_of_mol_per_m_s_Pa": {"25 °C": {"r²SCAN+rVV10": -63.4, "rev-vdW-DF2": -66.8, "PBE0-D3(BJ)": -65.9, "r²SCAN": -66.3}, "200 °C": {"r²SCAN+rVV10": -45.2, "rev-vdW-DF2": -47.4, "PBE0-D3(BJ)": -46.6, "r²SCAN": -47.0}, "400 °C": {"r²SCAN+rVV10": -36.0, "rev-vdW-DF2": -37.5, "PBE0-D3(BJ)": -36.9, "r²SCAN": -37.1}}, "r²SCAN+rVV10's_in_each_cell": {"25 °C": [-77.0, -63.9, -63.4, -56.8, -48.8], "200 °C": [-53.8, -45.4, -45.2, -41.1, -35.9], "400 °C": [-42.0, -36.0, -36.0, -33.0, -29.4]}}, "by_cell": {"cell 1": {"search": "The potential tried 73 windows and relaxed 43 hops among 36 sites, in 23,220 force calls. The path repeats after 11.1 Å. DFT was run at 2 of its 3 tops, and at 4 of rival paths.", "highest_top": {"energy_above_the_free_gas_eV": {"r²SCAN+rVV10": 3.68, "rev-vdW-DF2": 3.95, "PBE0-D3(BJ)": 3.81, "r²SCAN": 3.83}, "r²SCAN+rVV10": {"it_is": "a converged saddle", "zero-point_energy_above_the_free_gas's_eV": 0.05, "gas's_wavenumbers_per_cm": [370, 490], "nearest_contacts_Å": "Ne···O 2.12, Ne···O 2.14, Ne···O 2.21, Ne···Hf 2.27, Ne···O 2.35, Ne···Hf 2.51", "gas's_Bader_charge": -0.06, "from_its_centre_to_the_untouched_film's_nearest_atom_Å": 1.37, "film's_largest_move_Å": "O 0.94", "film's_strain_energy_eV": 1.62, "film's_bonds_changed": {"broken": {"Hf–O": 1}}, "film's_atoms_within_4_Å_of_that_centre": "O -1.57 -1.37 -0.35; O 1.26 1.25 1.19; O 1.15 -0.57 -1.80; Hf -0.79 1.32 1.67; O -1.70 1.61 -0.23; Hf 2.48 0.16 -0.32; Hf 0.32 -2.35 -0.94; O 1.90 -1.73 0.33; O -1.54 0.52 -2.53; Hf -2.82 -0.06 -1.07; O -1.79 -0.15 2.46; O -0.63 -3.11 0.90; Hf -0.89 2.50 -2.05; Hf -2.37 -2.10 1.52; O 0.93 3.32 -1.24; O -0.79 -2.30 -2.77; O 1.29 -2.36 2.80; O 3.13 0.76 -2.19; O -0.06 2.10 3.35; O -1.88 2.98 1.87"}}, "barrier_to_diffusion_eV": {"rev-vdW-DF2": 3.06, "PBE0-D3(BJ)": 2.96, "r²SCAN": 3.0}, "the_step_across_that_top_in_r²SCAN+rVV10": {"gas's_move_Å": 4.5, "film's_largest_move_Å": 0.3, "smallest_ring_found_that_the_gas_passes_through": "Hf₄O₄", "top_above_the_minima_on_its_two_sides,_at_the_relaxations'_settings_eV": [3.02, 2.14]}}, "cell 2": {"search": "The potential tried 72 windows and relaxed 138 hops among 60 sites, in 51,006 force calls. The path repeats after 15.0 Å. DFT was run at 4 of its 14 tops, and at 0 of rival paths.", "highest_top": {"energy_above_the_free_gas_eV": {"r²SCAN+rVV10": 2.94, "rev-vdW-DF2": 3.21, "PBE0-D3(BJ)": 3.06, "r²SCAN": 3.09}, "r²SCAN+rVV10": {"it_is": "a converged saddle", "zero-point_energy_above_the_free_gas's_eV": 0.04, "gas's_wavenumbers_per_cm": [290, 330], "nearest_contacts_Å": "Ne···O 2.22, Ne···Hf 2.36, Ne···O 2.36, Ne···O 2.38, Ne···O 2.38, Ne···O 2.40", "gas's_Bader_charge": -0.05, "from_its_centre_to_the_untouched_film's_nearest_atom_Å": 1.31, "film's_largest_move_Å": "Hf 1.50", "film's_strain_energy_eV": 2.04, "film's_bonds_changed": {"broken": {"Hf–O": 5}, "made": {"Hf–O": 4}}, "film's_atoms_within_4_Å_of_that_centre": "O -0.31 -1.99 -0.94; Hf 2.27 0.13 -0.61; O -1.65 1.11 -1.27; O -1.50 1.02 1.54; O 1.02 1.83 -1.14; O 1.89 0.14 1.48; O -1.24 -1.63 1.60; Hf 0.06 -0.07 2.65; Hf -2.20 2.37 0.21; O -0.21 0.27 -3.22; O 2.62 -1.99 0.01; Hf -2.01 -2.64 -0.14; O 1.10 -1.97 2.54; O 0.84 1.83 2.88; O 2.47 -0.15 -2.52; Hf -0.18 2.26 -2.76; Hf -2.34 -0.07 -2.72; O 3.07 1.91 0.13; Hf -3.00 -0.30 2.02; Hf 0.04 -2.72 -2.72; O -3.60 -1.43 0.42"}}, "barrier_to_diffusion_eV": {"r²SCAN+rVV10": 1.97, "rev-vdW-DF2": 2.0, "PBE0-D3(BJ)": 1.91, "r²SCAN": 1.95}, "the_step_across_that_top_in_r²SCAN+rVV10": {"gas's_move_Å": 0.6, "film's_largest_move_Å": 2.3, "top_above_the_minima_on_its_two_sides,_at_the_relaxations'_settings_eV": [0.8, 0.64]}}, "cell 3": {"search": "The potential tried 73 windows and relaxed 32 hops among 27 sites, in 18,443 force calls. The path repeats after 11.2 Å. DFT was run at 1 of its 4 tops, and at 6 of rival paths.", "highest_top": {"energy_above_the_free_gas_eV": {"r²SCAN+rVV10": 2.88, "rev-vdW-DF2": 3.09, "PBE0-D3(BJ)": 3.13, "r²SCAN": 3.05}, "r²SCAN+rVV10": {"it_is": "a converged saddle", "zero-point_energy_above_the_free_gas's_eV": 0.05, "gas's_wavenumbers_per_cm": [280, 470], "nearest_contacts_Å": "Ne···O 2.12, Ne···O 2.25, Ne···Hf 2.29, Ne···O 2.39, Ne···O 2.41, Ne···O 2.42", "gas's_Bader_charge": -0.06, "from_its_centre_to_the_untouched_film's_nearest_atom_Å": 1.47, "film's_largest_move_Å": "O 0.72", "film's_strain_energy_eV": 1.23, "film's_bonds_changed": {"made": {"Hf–O": 2}}, "film's_atoms_within_4_Å_of_that_centre": "O 1.37 0.82 -1.40; O -1.46 0.18 1.70; Hf -2.28 -0.10 -0.23; O 0.92 -1.97 1.00; O -1.51 -1.88 0.04; O -1.33 0.74 -1.88; Hf 2.22 -1.03 -0.37; O 1.98 0.62 1.40; Hf 0.15 1.32 2.54; Hf -0.94 -1.86 2.16; Hf 2.25 2.23 0.02; Hf 0.23 2.18 -2.45; O 0.51 3.20 -0.60; O 2.29 -1.19 -2.40; O -1.06 2.82 1.85; O 3.55 0.54 -0.56; O 0.34 -0.71 3.57; O -0.42 -2.70 -2.48; O -3.30 1.86 0.03; O 1.41 3.08 1.77"}}, "barrier_to_diffusion_eV": {"r²SCAN+rVV10": 2.84, "rev-vdW-DF2": 2.87, "PBE0-D3(BJ)": 2.93, "r²SCAN": 2.85}, "the_step_across_that_top_in_r²SCAN+rVV10": {"gas's_move_Å": 3.6, "film's_largest_move_Å": 0.3, "smallest_ring_found_that_the_gas_passes_through": "Hf₄O₄", "top_above_the_minima_on_its_two_sides,_at_the_relaxations'_settings_eV": [1.19, 1.33]}}, "cell 4": {"search": "The potential tried 71 windows and relaxed 65 hops among 44 sites, in 29,967 force calls. The path repeats after 11.2 Å. DFT was run at 3 of its 11 tops, and at 0 of rival paths.", "highest_top": {"energy_above_the_free_gas_eV": {"r²SCAN+rVV10": 2.5, "rev-vdW-DF2": 2.76, "PBE0-D3(BJ)": 2.69, "r²SCAN": 2.66}, "r²SCAN+rVV10": {"it_is": "a converged saddle", "zero-point_energy_above_the_free_gas's_eV": 0.04, "gas's_wavenumbers_per_cm": [300, 400], "nearest_contacts_Å": "Ne···O 2.21, Ne···Hf 2.26, Ne···O 2.32, Ne···O 2.37, Ne···O 2.41, Ne···O 2.43", "gas's_Bader_charge": -0.05, "from_its_centre_to_the_untouched_film's_nearest_atom_Å": 1.56, "film's_largest_move_Å": "O 0.87", "film's_strain_energy_eV": 1.25, "film's_bonds_changed": {"broken": {"Hf–O": 1}}, "film's_atoms_within_4_Å_of_that_centre": "O 2.05 0.54 -0.62; Hf -0.77 -1.75 -1.22; O -0.05 2.31 0.12; O -1.72 0.06 -1.63; O 1.11 -0.48 2.08; O -1.62 -1.70 0.65; O -1.53 1.17 1.64; O 0.68 -2.45 0.02; Hf 0.43 1.61 2.09; Hf -2.08 1.76 -0.31; O 0.68 -1.21 -2.56; Hf 0.00 -2.30 1.97; Hf 3.03 0.00 1.03; O 2.23 2.13 1.52; Hf 2.51 -0.13 -2.35; O -3.65 0.64 0.52; O 1.63 1.38 -3.26"}}, "barrier_to_diffusion_eV": {"r²SCAN+rVV10": 2.14, "rev-vdW-DF2": 2.2, "PBE0-D3(BJ)": 2.14, "r²SCAN": 2.14}, "the_step_across_that_top_in_r²SCAN+rVV10": {"gas's_move_Å": 0.1, "film's_largest_move_Å": 0.9, "top_above_the_minima_on_its_two_sides,_at_the_relaxations'_settings_eV": [0.43, 0.0]}}, "cell 5": {"search": "The potential tried 72 windows and relaxed 52 hops among 41 sites, in 22,606 force calls. The path repeats after 11.1 Å. DFT was run at 1 of its 6 tops, and at 1 of rival paths.", "highest_top": {"energy_above_the_free_gas_eV": {"r²SCAN+rVV10": 2.04, "rev-vdW-DF2": 2.3, "PBE0-D3(BJ)": 2.15, "r²SCAN": 2.18}, "r²SCAN+rVV10": {"it_is": "a converged saddle", "zero-point_energy_above_the_free_gas's_eV": 0.04, "gas's_wavenumbers_per_cm": [160, 470], "nearest_contacts_Å": "Ne···O 2.18, Ne···Hf 2.19, Ne···O 2.48, Ne···O 2.58, Ne···O 2.74, Ne···O 2.75", "gas's_Bader_charge": -0.04, "from_its_centre_to_the_untouched_film's_nearest_atom_Å": 0.82, "film's_largest_move_Å": "O 1.75", "film's_strain_energy_eV": 1.29, "film's_bonds_changed": {"broken": {"Hf–O": 4}, "made": {"Hf–O": 5}}, "film's_atoms_within_4_Å_of_that_centre": "O -1.48 1.36 -0.85; Hf 1.25 -1.56 0.89; O 1.48 0.19 1.97; O 1.76 -1.54 -1.10; O -0.64 -1.27 -2.34; O 1.20 1.03 -2.25; O -0.30 -1.50 2.38; O -0.33 -2.87 0.10; Hf -1.89 2.04 1.03; O -0.03 2.51 1.60; Hf -2.32 -0.17 -1.94; Hf -0.37 2.50 -2.31; O 2.35 2.59 0.05; Hf 1.30 -0.74 -3.20; Hf 2.07 2.08 1.97; O -3.06 0.61 1.94; O 3.26 -1.43 1.01; Hf -0.43 -3.23 -1.82; O -2.96 -2.09 -1.09; O -0.84 0.56 3.66; O -1.73 1.09 -3.32; O -2.50 -2.55 1.64; Hf -2.21 -1.04 3.09"}}, "barrier_to_diffusion_eV": {"r²SCAN+rVV10": 1.73, "rev-vdW-DF2": 1.79, "PBE0-D3(BJ)": 1.67, "r²SCAN": 1.71}, "the_step_across_that_top_in_r²SCAN+rVV10": {"gas's_move_Å": 3.5, "film's_largest_move_Å": 0.6, "smallest_ring_found_that_the_gas_passes_through": "Hf₅O₅", "top_above_the_minima_on_its_two_sides,_at_the_relaxations'_settings_eV": [0.78, 0.67]}}}, "notes_on_the_results": {"doubts": ["Across cell 2's highest top the gas's centre moves only 0.6 Å, so there it only turns or shifts, and a lower path may avoid that.", "The search in cell 2 stopped at its limit, so a lower path is more likely to have been missed there.", "Across cell 4's highest top the gas's centre moves only 0.1 Å, so there it only turns or shifts, and a lower path may avoid that.", "At cell 4's lowest site, the relaxation stopped at its limit, with forces of up to 0.03 eV/Å."]}, "run_times": ["r²SCAN+rVV10 relaxation and vibrations of the free gas, in VASP (1 atoms): 50 s on 16 vCPUs (AMD EPYC).", "single points in r²SCAN+rVV10, then rev-vdW-DF2, then r²SCAN, then PBE0-D3(BJ), in VASP, 16 runs (1 to 109 atoms): 209 to 4,540 s each on 16 vCPUs (AMD EPYC, Intel Xeon).", "r²SCAN+rVV10 relaxation of the film alone, in VASP, 12 runs (108 atoms): 237 to 1,471 s each on 16 vCPUs (AMD EPYC, Intel Xeon).", "the search for sites and paths with the learned potential PET-MAD-S 1.6, 5 runs (109 atoms): 2,575 to 10,514 s each on 16 vCPUs (AMD EPYC, Intel Xeon).", "r²SCAN+rVV10 relaxation of the gas at a site, in VASP, 12 runs (109 atoms): 232 to 863 s each on 16 vCPUs (AMD EPYC, Intel Xeon).", "r²SCAN+rVV10 search for the saddle at a top, in VASP, 22 runs (109 atoms): 471 to 2,214 s each on 16 vCPUs (AMD EPYC, Intel Xeon).", "r²SCAN+rVV10 relaxations from both sides of the highest top, in VASP, 5 runs (109 atoms): 944 to 3,388 s each on 16 vCPUs (AMD EPYC, Intel Xeon).", "single points in r²SCAN+rVV10, in VASP, 10 runs (108 atoms): 307 to 702 s each on 16 vCPUs (AMD EPYC, Intel Xeon).", "r²SCAN+rVV10 vibrations of the gas in the held film, in VASP, 10 runs (109 atoms): 417 to 912 s each on 16 vCPUs (AMD EPYC, Intel Xeon)."]}